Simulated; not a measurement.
{"formula": "Cs2Ce2MgSe6", "space_group": "C2/m", "property": "Bader charges", "method": {"name": "r²SCAN+rVV10, with Bader's analysis of the density", "program": "our DFT code", "known_error": "In our tests on over 100 crystals, our DFT code's and VASP's mean charges of an element differed by 0.01 e in the median, and by about 0.3 e at most, in perchlorates, where our DFT code's match a calculation with all the electrons."}, "notes": ["A Bader charge is not an oxidation state: in a salt it's usually smaller, and in an alloy it also counts how the atoms share the space.", "Our own script averages the atoms' charges, and gives any maximum of the density on a bond between two like atoms of a non-metal or metalloid to those atoms.", "The remaining notes are on the crystal's structure and ground state.", "r²SCAN leaves the 4f electron of trivalent Ce at the Fermi level, which can make an insulator a metal. A partly filled 4f shell has several states in r²SCAN, and a calculation can end in one that is up to 0.1 eV per atom above the lowest.", "The gap in r²SCAN+rVV10 is typically 20 to 30% too narrow, by our tests."], "caution": "The crystal's structure or ground state is in some doubt; see the notes after the results.", "structure": {"cell": {"a": 7.191, "b": 12.392, "c": 8.776, "beta": 105.68}, "sites": [["Cs", "4g", 0, 0.1661, 0], ["Ce", "4h", 0, 0.3333, 0.5], ["Mg", "2c", 0, 0, 0.5], ["Se", "4i", 0.2683, 0, 0.3199], ["Se", "8j", 0.2252, 0.1643, 0.6814]], "relaxed_in": "r²SCAN+rVV10", "starting_structure": "a calculated one from the Alexandria database"}, "values": {"mean_charges_e": {"Cs": 0.8, "Ce": 1.86, "Mg": 1.69, "Se": -1.17}, "mean_basin_volumes_Å3": {"Cs": 38.6, "Ce": 19.5, "Mg": 6.5, "Se": 39.0}}, "ground_state": {"method": "r²SCAN+rVV10", "program": "our DFT code", "energy_above_hull_meV_per_atom": 68, "magnetic_order": "none"}, "notes_on_the_results": {"notes": ["The basins leave out 5% of the cell, where the density is under 0.001 electrons per bohr³.", "The remaining notes are on the crystal's structure and ground state.", "Its Ce comes out tetravalent, with no moment, which is doubtful in a compound without N, O, F or Cl: in our tests Ce was trivalent in all 30 such compounds that had a gap and a measured structure, though most of their formulas ask for that. So the real crystal, if it exists, may have moments on Ce, and then a narrower gap or none, whatever the method's usual error."]}, "run_times": {"this_property": ["Our DFT code, r²SCAN+rVV10 single point with Bader charges (11 atoms, 96 k-points): 44 s on 16 vCPUs (Intel Xeon)."]}}